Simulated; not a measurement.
{"formula": "Sr3Rh8B6", "space_group": "Fmmm", "property": "Bader charges", "method": {"name": "r²SCAN, with Bader's analysis of the density", "program": "our DFT code", "known_error": "In our tests on over 100 crystals, our DFT code's and VASP's mean charges of an element differed by 0.01 e in the median, and by about 0.3 e at most, in perchlorates, where our DFT code's match a calculation with all the electrons."}, "notes": ["Sites are numbered by element in the order of the structure's list, and are given only where an element's atoms differ by 0.05 e or more.", "A Bader charge is not an oxidation state: in a salt it's usually smaller, and in an alloy it also counts how the atoms share the space.", "Our own script averages the atoms' charges, and gives any maximum of the density on a bond between two like atoms of a non-metal or metalloid to those atoms.", "Electrons between the atoms, as in an electride, count as an atom's unless the density has a maximum there."], "structure": {"cell": {"a": 5.578, "b": 9.961, "c": 17.099}, "sites": [["Sr", "4a", 0, 0, 0], ["Sr", "8i", 0, 0, 0.1833], ["Rh", "8f", 0.25, 0.25, 0.25], ["Rh", "8i", 0, 0, 0.4132], ["Rh", "16j", 0.25, 0.25, 0.0842], ["B", "8h", 0, 0.3358, 0], ["B", "16m", 0, 0.1655, 0.331]], "relaxed_in": "r²SCAN", "starting_structure": "a measured one from the Crystallography Open Database"}, "values": {"mean_charges_e": {"Sr": 1.36, "Rh": -0.43, "B": -0.11}, "charges_of_unlike_sites_e": {"Rh1": -0.5, "Rh2": -0.47, "Rh3": -0.37}, "mean_basin_volumes_Å3": {"Sr": 16.3, "Rh": 17.1, "B": 8.7}}, "ground_state": {"method": "r²SCAN", "program": "our DFT code", "energy_above_hull_meV_per_atom": 0, "magnetic_order": "none"}, "run_times": {"this_property": ["Our DFT code, r²SCAN single point with Bader charges (17 atoms, 375 k-points): 21 s on 16 vCPUs (Intel Xeon)."]}}